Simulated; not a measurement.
{"formula": "Ti2RhPd", "space_group": "P4/mmm", "property": "orbital make-up of the electronic states", "method": {"name": "r²SCAN, with Löwdin's projections of the states", "program": "our DFT code", "known_error": "In our tests on 61 crystals, our DFT code and VASP agreed within 0.05 eV on a centre and 1 point on a share nine times in ten, but another choice of orbitals often changes a share by 10 to 60% of itself, and typically moves a centre by 0.1 eV, or by 0.3 for an early metal's d and 0.7 for a metal's p."}, "notes": ["Our DFT code projects the states on free atoms' orbitals, made orthogonal by Löwdin's method, and our own script averages over energy, so counts and shares are approximate.", "A shell's centre is the mean energy of the middle 80% of its filled states, over all its element's atoms, and its marks are the means around their 10% and 90% points. Its count includes its share of the bonds, so a formally empty shell has one too.", "Energies are from the Fermi level, and states are counted down to −12 eV, or −17 for Ti 3d. A shell may have gaps between its marks, so its centre is a mean and needn't be a level. Weight in a distant band can pull a mark far out, and the centre too.", "Densities of states are of both spins, and are converged to about 5%, except beside narrow peaks and in dips. Those at the Fermi level are averaged over about 0.1 eV, so beside a steep edge they take in its tail.", "The rest of the states lies in shells that aren't named, such as most elements' outer s, or in no orbital, as between the atoms. Most metals' empty p shells aren't projected on, so their neighbours' counts and shares take in part of that weight.", "The remaining notes are on the crystal's structure and ground state.", "r²SCAN can give a metal moments that are too large, or that the real one lacks, and can choose the wrong order."], "values": {"filled_shells": {"Ti 3d": {"electrons_per_atom": 2.8, "centre_eV": -2.06, "lower_mark_eV": -4.7, "upper_mark_eV": -0.2}, "Rh 4d": {"electrons_per_atom": 8.3, "centre_eV": -3.33, "lower_mark_eV": -4.7, "upper_mark_eV": -1.8}, "Pd 4d": {"electrons_per_atom": 9.2, "centre_eV": -3.8, "lower_mark_eV": -5.0, "upper_mark_eV": -2.3}}, "states_at_the_fermi_level_per_eV_per_atom": 0.81, "mean_states_per_eV_per_atom_in_ranges_from_the_fermi_level": {"−1.5 to 0 eV": 0.72, "−0.3 to 0 eV": 0.86, "0 to 0.3 eV": 0.82, "0 to 1.5 eV": 1.14}, "shares_at_the_fermi_level_percent": {"Ti 3d": 72, "Rh 4d": 8, "Pd 4d": 6, "the rest": 14}, "states_at_the_fermi_level_per_eV_per_atom_of_its_element": {"Ti 3d": 1.16, "Rh 4d": 0.26, "Pd 4d": 0.19}}, "structure": {"cell": {"a": 2.872, "c": 7.332}, "sites": [["Ti", "2g", 0, 0, 0.238], ["Rh", "1c", 0.5, 0.5, 0], ["Pd", "1d", 0.5, 0.5, 0.5]], "relaxed_in": "r²SCAN", "starting_structure": "a calculated one from the Alexandria database"}, "ground_state": {"method": "r²SCAN", "program": "our DFT code", "energy_above_hull_meV_per_atom": 30, "magnetic_order": "antiferromagnetic"}, "notes_on_the_results": {"notes": ["Within 1.5 eV of the Fermi level the density of states, per eV and atom and averaged over about 0.1 eV, is highest (1.41) at +1.30 eV. Within 1.5 eV of the Fermi level it is lowest (0.54) at the lower end of that range."]}, "run_times": {"this_property": ["Our DFT code, r²SCAN single point with density of states (4 atoms, 720 k-points, 4,761-point k-mesh for the density of states, spin-polarised): 81 s on 4 vCPUs (AMD EPYC)."]}}